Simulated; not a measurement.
{"formula": "Zr4CuC2N", "space_group": "R-3m", "property": "plasma frequency and Fermi velocity", "method": {"name": "r²SCAN", "program": "The DFT code and BoltzTraP2 26.3.1", "known_error": "In our tests on 28 metals, its plasma frequencies missed the measured ones by 13% in the median and were mostly too high, most of all in the magnets Fe and FeSn, at 1.7 and 2.6 times the measured."}, "notes": ["BoltzTraP2 interpolated the bands from 515 irreducible k-points. The sums over the Fermi surface are at 300 K, without spin–orbit coupling. The plasma frequency is Drude's, unscreened. All electrons are taken to have one mean free path λ, which isn't calculated. Correlations that make electrons heavier are left out."], "values": {"plasma_frequency_eV": 3.28, "rms_fermi_velocity_1e5_m_per_s": 3.46, "resistivity_times_mean_free_path_1e-16_ohm_m2": 17.2, "lowest_plasma_frequency_eV": 3.15, "highest_plasma_frequency_eV": 3.35, "resistivity_times_mean_free_path_along_best_axis_1e-16_ohm_m2": 16.4, "resistivity_times_mean_free_path_along_worst_axis_1e-16_ohm_m2": 19.0}, "structure": {"cell": {"a": 3.318, "c": 35.743}, "sites": [["Zr", "6c", 0, 0, 0.1291], ["Zr", "6c", 0, 0, 0.3891], ["Cu", "3a", 0, 0, 0], ["C", "6c", 0, 0, 0.2419], ["N", "3b", 0, 0, 0.5]], "relaxed_in": "r²SCAN", "starting_structure": "a calculated one, made by putting other elements into a structure from the Materials Project or the Crystallography Open Database and relaxing it with the learned potential PET-OMat"}, "ground_state": {"method": "r²SCAN", "program": "dft", "energy_above_hull_meV_per_atom": 90, "magnetic_order": "none"}, "notes_on_the_results": {"notes": ["The plasma frequency is 3.35 eV in the ab plane and 3.15 along c, with a root mean square of 3.28. On their own k-mesh, these sums have 0.49 states per eV and atom at the Fermi level.", "The resistivity times λ is 16.4 × 10⁻¹⁶ Ω m² in the ab plane and 19.0 along c, with a harmonic mean of 17.2."]}, "run_times": {"this_property": ["r²SCAN single point with band energies, 2 runs (8 atoms, 432 k-points): 12 s (bands at 72 k-points) and 15 s (bands at 198 k-points) on 4 vCPUs (AMD EPYC).", "r²SCAN single point with band energies, 3 runs (8 atoms, 432 k-points): from 10 s to 11 s (both of those: bands at 320 k-points) on 16 vCPUs (AMD EPYC), summing to 31 s.", "BoltzTraP2, band interpolation and Boltzmann transport, 3 runs (8 atoms, 3 bands): from 4 s (72 irreducible k-points) to 4 s (515 irreducible k-points) on 4 vCPUs (AMD EPYC), summing to 12 s.", "Together these used 11 vCPU-minutes."]}}